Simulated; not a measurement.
{"formula": "ZnC6H2O4N2·2H2O", "space_group": "P-1", "property": "point defect", "of": {"defect": "O vacancy", "site": ["O", "2i", 0.4365, 0.287, 0.1323]}, "method": {"name": "r²SCAN+rVV10 supercell at one k-point, searched from several starting structures in PBEsol, corrected for its size, and set against HSE06's band edges", "program": "VASP 6.6.1, with our DFT code for the band edges and the permittivity, and pydefect 0.10.1 for the correction", "known_error": "Seven anion vacancies' levels were 0.6 eV from measured ones on average; formation energies were 0.5 eV off for Schottky and Frenkel pairs, nearly all in halides, and a like calculation of neutral oxygen vacancies was 0.8 eV off."}, "notes": ["Charges from +2 to −2 were calculated, in a supercell of 84 atoms whose images lie 9.5 Å apart. There, at one mean-value k-point, away from Γ, VASP relaxed 17 defect structures with PBEsol, and then, with r²SCAN+rVV10, the best at each charge that the defect held. A relaxation stops, often at its first step in the second functional, once it is predicted to gain under 4 meV more in the first or 8 meV in the second, and that gain is counted. One that runs out of steps may have up to 50 meV left. The size correction (after Kumagai and Oba) uses a static permittivity of 3.8 to 5.8 by axis. Of three sites it is on the one that is lowest at a charge of 0, by 0.92 and 1.20 eV in PBEsol. Its other charges were started only there, and on another site its levels may differ.", "The remaining notes are on the crystal's structure and ground state.", "The gap in r²SCAN+rVV10 is typically 20 to 30% too narrow, by our tests."], "caution": "Some of these results are doubtful; see the notes after them.", "values": {"host_band_gap_eV": 3.6, "stable_charges": [2, 0], "further_charges_may_be_stable": true, "transition_levels": [{"charges": "+2/0", "above_valence_band_eV": 2.1, "below_conduction_band_eV": 1.5}], "formation_energy_with_fermi_level_at_valence_band_top_eV": {"+2": -2.76, "0": 1.45}, "formation_energy_with_fermi_level_in_mid_gap_eV": 0.85, "growth_for_these_energies": {"chemical_potentials_from_elements_at_0_K_eV": {"O": -2.23}, "in_equilibrium_with": ["the phases into which the crystal would decompose, in its place", "elemental C", "solid C₃H₃O₃N₃ from the Materials Project", "solid NH₄CH₂O₂N from the Materials Project", "solid NH₄HCO₃ from the Materials Project"]}}, "structure": {"cell": {"a": 4.973, "b": 6.392, "c": 7.007, "alpha": 100.38, "beta": 102.99, "gamma": 112.57}, "sites": [["Zn", "1a", 0, 0, 0], ["C", "2i", 0.0938, 0.8758, 0.3796], ["C", "2i", 0.1058, 0.8575, 0.576], ["C", "2i", 0.2151, 0.7454, 0.247], ["O", "2i", 0.1916, 0.7724, 0.0697], ["O", "2i", 0.3351, 0.6288, 0.3233], ["O", "2i", 0.4365, 0.287, 0.1323], ["N", "2i", 0.0132, 0.9832, 0.695], ["H", "2i", 0.1978, 0.7459, 0.6371], ["H", "2i", 0.4274, 0.436, 0.1912], ["H", "2i", 0.4182, 0.6934, 0.9452]], "relaxed_in": "r²SCAN+rVV10", "starting_structure": "a measured one from the Crystallography Open Database"}, "ground_state": {"method": "r²SCAN+rVV10", "program": "our DFT code", "energy_above_hull_meV_per_atom": 150, "magnetic_order": "none"}, "notes_on_the_results": {"notes": ["Aligned by the mean electrostatic potential, HSE06's valence-band top lies 0.90 eV below r²SCAN+rVV10's, and its conduction-band bottom 0.45 eV above r²SCAN+rVV10's, whose gap is 2.25 eV with the supercell's settings. Unless it is said below, a deep level stays put while those edges move, so its depth changes by that edge's shift.", "The level (+2/0) is where those two charges cross, but the charge +1 may be stable between them, since its electron might trap itself in so polar a crystal, and no distortion that would trap it was calculated. The charge of 0 may not be stable at all, since the state at a charge of +1 may lie lower.", "At a charge of 0, its 2 nearest H (at first 0.99 Å away) move about 0.45 Å inwards, and two H have formed a bond of 0.74 Å. At a charge of +2, one H atom nearby moves 2.0 Å away from the site, and then has 1 O at 1.10 Å, while one other H atom moves 1.5 Å away from the site, and 4 atoms have between them formed 2 H–O bonds of 1.02 to 1.10 Å.", "By these energies the crystal can't form from H₂, N₂ and O₂ at 1000 K and 1 bar (−0.71 eV for H, −1.03 eV for N and −1.10 eV for O), so, of the growths that its competing phases allow, the one that needs the least of those gases is taken, whether or not it is the best. These energies put the crystal 149 meV per atom above its competing phases of other formulas, so it is taken as level with them, which narrows the chemical potentials' range or fixes them.", "These further numbers aren't settled. With a calculated band mass of 1.7 free-electron masses, a hydrogen-like model would bind the electron at a charge of +1 by roughly 4 eV, though it doesn't hold for so tight an orbit.", "With the Fermi level less than 1.38 eV above the valence-band top its energy is below zero, so it would form until it had pushed the Fermi level back. No growth is in equilibrium with so unstable a crystal. Its own atoms' chemical potentials are on average 0.15 eV higher than those that are used, and one element's may be many times that, which would shift the formation energies, but not the levels.", "Only the nearest neighbours are listed, so longer bonds may be left out. HSE06 often makes so wide a gap too narrow, by a few tenths of an eV or, in the widest, by over 2 eV, so levels may lie further from one edge or both than is given, and one just inside the true gap may be missed. The edges' error also passes into the formation energies of charged states, and of those with a shallow or localised carrier.", "The remaining notes are on the crystal's structure and ground state.", "Its volume ends 6% smaller than in the measured structure from which it began. The calculation leaves out thermal and zero-point expansion."]}, "run_times": {"this_property": ["Our DFT code, r²SCAN single point (21 atoms, 60 k-points): 9 s on 4 vCPUs (AMD EPYC).", "Our DFT code, r²SCAN single point (21 atoms, 240 k-points): 13 s on 16 vCPUs (AMD EPYC).", "Our DFT code, r²SCAN single point with band energies, 3 runs (21 atoms, 60 k-points): from 6 s (bands at 30 k-points) to 10 s (bands at 212 k-points) on 16 vCPUs (AMD EPYC), summing to 23 s.", "Our DFT code, HSE06 single point with band energies (21 atoms, 60 k-points, bands at 3 k-points): 54 s on 16 vCPUs (AMD EPYC).", "Our DFT code, r²SCAN single point with band energies (21 atoms, 108 k-points, bands at 4 k-points): 5 s on 16 vCPUs (AMD EPYC).", "Our DFT code, r²SCAN DFPT Γ-point phonons, permittivity and Born charges with their ground state (21 atoms, 96 k-points, further k-points of its own for the field's response): 80 s on 16 vCPUs (Intel Xeon).", "pydefect, finite-size charge corrections, 12 runs: 2 to 4 s each on 4 vCPUs (AMD EPYC), summing to 31 s.", "Its runs, timed or not, include those on the perfect crystal, and any on an element, but not those behind its hull of competing phases."]}}